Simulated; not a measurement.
{"formula": "Ag4HgGe2S7", "space_group": "Cc", "property": "point defect", "of": {"defect": "S vacancy", "site": ["S", "4a", 0.3902, 0.1855, 0.6122]}, "method": {"name": "HSE06 supercell at one k-point, with the atoms held where r²SCAN left them after a search in PBEsol, and corrected for its size", "program": "VASP 6.6.1, with our DFT code for the band gap and the permittivities, and pydefect 0.10.1 for the correction", "known_error": "Seven anion vacancies' levels were 0.5 eV from measured ones on average."}, "notes": ["VASP then ran HSE06 on three of the defect's structures and on the perfect cell, with the atoms held. Those are the states that were stable in r²SCAN or might become so, and the hybrid hasn't tested any other charge. The valence-band top is the perfect cell's highest level, moved by r²SCAN's step from its k-point to the true top, and the gap of 1.6 eV is HSE06's by our DFT code. These values leave out spin–orbit coupling, which hardly changes the ground state's gap.", "Only the nearest neighbours are listed, so longer bonds may be left out.", "The remaining notes are on the crystal's structure and ground state.", "r²SCAN puts Cu's and Ag's filled d levels too high, so such a compound's gap is typically 0.6 to 1.1 eV too narrow, and can close."], "caution": "Some of these results are doubtful; see the notes after them.", "values": {"host_band_gap_eV": 1.62, "stable_charges": [2, 0], "further_charges_may_be_stable": true, "transition_levels": [{"charges": "+2/0", "above_valence_band_eV": 0.49, "below_conduction_band_eV": 1.14}]}, "structure": {"cell": {"a": 17.621, "b": 6.818, "c": 10.585, "beta": 92.79}, "sites": [["Ag", "4a", 0, 0.1067, 0], ["Ag", "4a", 0.0644, 0.2815, 0.3645], ["Ag", "4a", 0.2144, 0.3136, 0.0716], ["Ag", "4a", 0.2775, 0.1711, 0.4555], ["Hg", "4a", 0.4293, 0.1648, 0.186], ["Ge", "4a", 0.1385, 0.179, 0.7119], ["Ge", "4a", 0.3487, 0.3291, 0.7844], ["S", "4a", 0.0495, 0.3299, 0.8215], ["S", "4a", 0.1074, 0.1254, 0.1683], ["S", "4a", 0.1638, 0.3384, 0.5404], ["S", "4a", 0.2439, 0.1703, 0.8556], ["S", "4a", 0.3147, 0.3594, 0.2522], ["S", "4a", 0.3902, 0.1855, 0.6122], ["S", "4a", 0.4342, 0.2882, 0.9418]], "relaxed_in": "r²SCAN", "starting_structure": "a calculated one from the Materials Project"}, "ground_state": {"method": "r²SCAN", "program": "our DFT code", "energy_above_hull_meV_per_atom": 3, "magnetic_order": "none"}, "notes_on_the_results": {"notes": ["Charges from +2 to 0 were calculated, in a supercell of 84 atoms whose images lie 10.6 Å apart. There, at one mean-value k-point, away from Γ, VASP relaxed nine defect structures with PBEsol, and then, with r²SCAN, the best at each charge that the defect held. A relaxation stops, often at its first step in the second functional, once it is predicted to gain under 4 meV more in the first or 8 meV in the second, and that gain is counted. One that runs out of steps may have up to 50 meV left. The size correction (after Kumagai and Oba) uses a static permittivity of 11.6 to 14.5 by axis. Of three sites it is on the one that is lowest at a charge of +2, by 0.62 and 0.69 eV in PBEsol. Its other charges were started only there, and on another site its levels may differ. Of the seven sites that S has, only three were calculated.", "As the Fermi level rises through the gap, the defect's charge seems to go from +2 to 0. (+2/0) lies 0.49 eV above the valence-band top and 1.14 eV below the conduction-band bottom. It takes more than one electron at once (negative U), and there the charge +1 lies 0.12 eV higher. No negative state was found to be stable in the gap.", "Counting from the valence-band top, the study from r²SCAN's energies, in the same gap, has (+2/0) at 0.53 eV.", "At a charge of +2, one Ge atom nearby moves 1.1 Å away from the site, and then has 3 S at 2.16 to 2.25 Å. At a charge of 0, its nearest Ge (at first 2.22 Å away) moves about 0.4 Å inwards, its nearest Ag (at first 2.53 Å away) moves about 0.65 Å outwards, and its nearest Hg (at first 2.60 Å away) moves about 0.65 Å outwards.", "No run was made at a negative charge, since the search stops where PBEsol shows no level of the defect's own for more electrons, so such a state isn't ruled out.", "The study in r²SCAN has these doubts, which the hybrid hasn't tested. A separate search, for the crystal's doping limits, found this defect lower, with a formation energy at the valence-band top of 2.13 eV at a charge of −1 and 3.48 eV at −2, though perhaps on another site. So a stable charge or a level may be missing or wrong here."]}, "run_times": {"this_property": ["Our DFT code, HSE06 single point with band energies (28 atoms, 30 k-points, bands at 3 k-points): 9.1 min on 32 vCPUs (AMD EPYC).", "Our DFT code, r²SCAN single point with band energies (28 atoms, 30 k-points, bands at 4 k-points): 18 s on 16 vCPUs (AMD EPYC).", "Our DFT code, r²SCAN DFPT Γ-point phonons, permittivity and Born charges with their ground state (28 atoms, 45 k-points, 144-point k-mesh for the density and further k-points of its own for the field's response): 14 min on 16 vCPUs (AMD EPYC).", "Our DFT code, r²SCAN DFPT Γ-point phonons with their ground state (28 atoms, 162 k-points): 23 min on 16 vCPUs (AMD EPYC).", "pydefect, finite-size charge corrections, 10 runs: 2 to 4 s each on 4 vCPUs (AMD EPYC), summing to 28 s.", "Its runs, timed or not, include those on the perfect crystal, and the semilocal search for the defect's structures."]}}